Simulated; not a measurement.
{"formula": "BaCeO3", "space_group": "R-3c", "property": "lattice thermal conductivity", "of": {"temperature_K": 300}, "method": {"name": "harmonic phonons by finite displacements in r²SCAN", "program": "Our DFT code for the forces and phonopy 4.13 for the interpolation, with our own scripts for the force constants and sums", "known_error": "In our tests of r²SCAN, 11 of 136 crystals with a measured structure had an imaginary mode, and in 7 crystals whose lowest mode was at 20i to 73i cm⁻¹, VASP's lay within 9 cm⁻¹ of it."}, "notes": ["The remaining notes are on the crystal's structure and ground state.", "The gap in r²SCAN is typically 20 to 30% too narrow, by our tests."], "caution": "Some of these results are doubtful; see the notes after them.", "structure": {"cell": {"a": 6.273, "c": 15.116}, "sites": [["Ba", "6a", 0, 0, 0.25], ["Ce", "6b", 0, 0, 0], ["O", "18e", 0.4289, 0, 0.25]], "relaxed_in": "r²SCAN", "starting_structure": "a calculated one from the Materials Project"}, "values": {"conductivity_W_per_m_K": null}, "ground_state": {"method": "r²SCAN", "program": "our DFT code", "energy_above_hull_meV_per_atom": 0, "magnetic_order": "none"}, "notes_on_the_results": {"notes": ["No conductivity was calculated, since the Boltzmann equation needs every phonon to be real.", "There are imaginary modes at 1 of the 4 wavevectors that were calculated. The lowest calculated mode is 28i cm⁻¹ at Γ. It has 78% of its kinetic energy on O and 22% on Ba. O moves furthest. So the crystal would distort at 0 K, unless zero-point motion prevents it. Heat can make such a structure stable, which harmonic phonons can't show."]}, "run_times": {"this_property": ["Our DFT code, r²SCAN single point, 9 runs (10 atoms, 128 k-points): 12 to 25 s each on 4 vCPUs (AMD EPYC), summing to 3.4 min.", "Our DFT code, r²SCAN single point, 21 runs (20 atoms, 64 k-points): 12 to 19 s each on 16 vCPUs (AMD EPYC), summing to 5.3 min.", "Our DFT code, r²SCAN DFPT permittivity and Born charges with their ground state (10 atoms, 108 k-points, 144-point k-mesh for the field's response in a reduced basis, 768-point k-mesh for the sum of the electric susceptibility): 1.8 min on 16 vCPUs (AMD EPYC).", "phonopy, phonon spectrum and thermal properties from given force constants (10 atoms): 2 s on 4 vCPUs (AMD EPYC).", "phonopy, phonon density of states from given force constants (10 atoms): 2 s on 4 vCPUs (AMD EPYC).", "Together these used 2.1 vCPU-hours."]}}